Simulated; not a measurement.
{"formula": "BaCuSb2Te4", "space_group": "Cmcm", "property": "orbital make-up of the electronic states", "method": {"name": "r²SCAN+rVV10, with Löwdin's projections of the states", "program": "our DFT code", "known_error": "In our tests on 61 crystals, our DFT code and VASP agreed within 0.05 eV on a centre and 1 point on a share nine times in ten, but another choice of orbitals often changes a share by 10 to 60% of itself, and typically moves a centre by 0.1 eV, or by 0.3 for an early metal's d and 0.7 for a metal's p."}, "notes": ["Our DFT code projects the states on free atoms' orbitals, made orthogonal by Löwdin's method, and our own script averages over energy, so counts and shares are approximate.", "A shell's centre is the mean energy of the middle 80% of its filled states, over all its element's atoms, and its marks are the means around their 10% and 90% points. Its count includes its share of the bonds, so a formally empty shell has one too.", "Energies are from the Fermi level, and states are counted down to −12 eV, or −17 for Ba 5p, Sb 5s, Sb 5p, Te 5s and Te 5p. A shell may have gaps between its marks, so its centre is a mean and needn't be a level. Weight in a distant band can pull a mark far out, and the centre too.", "Densities of states are of both spins, and are converged to about 5%, except beside narrow peaks and in dips. Those at the Fermi level are averaged over about 0.1 eV, so beside a steep edge they take in its tail.", "The rest of the states lies in shells that aren't named, such as most elements' outer s, or in no orbital, as between the atoms. Most metals' empty p shells aren't projected on, so their neighbours' counts and shares take in part of that weight.", "The empty d shell of Ba is projected on for the shares, and not for the counts.", "The d shell of Ba is wide enough to take in part of the neighbours' states, so its weight at the Fermi level can be too high.", "These states are calculated without spin–orbit coupling, which would split Ba 5p, Sb 5p and Te 5p."], "values": {"filled_shells": {"Ba 5p": {"electrons_per_atom": 6.0, "centre_eV": -14.39, "lower_mark_eV": -14.5, "upper_mark_eV": -13.9}, "Cu 3d": {"electrons_per_atom": 9.8, "centre_eV": -2.87, "lower_mark_eV": -4.1, "upper_mark_eV": -1.8}, "Sb 5s": {"electrons_per_atom": 1.9, "centre_eV": -9.37, "lower_mark_eV": -12.8, "upper_mark_eV": -2.8}, "Sb 5p": {"electrons_per_atom": 2.8, "centre_eV": null, "lower_mark_eV": null, "upper_mark_eV": -1.0}, "Te 5s": {"electrons_per_atom": 1.8, "centre_eV": -11.77, "lower_mark_eV": -13.0, "upper_mark_eV": -7.9}, "Te 5p": {"electrons_per_atom": 4.6, "centre_eV": -3.28, "lower_mark_eV": -6.1, "upper_mark_eV": -1.4}}, "states_at_the_fermi_level_per_eV_per_atom": 0.19, "mean_states_per_eV_per_atom_in_ranges_from_the_fermi_level": {"−1.5 to 0 eV": 0.31, "−0.3 to 0 eV": 0.2, "0 to 0.3 eV": 0.32, "0 to 1.5 eV": 0.44}, "shares_at_the_fermi_level_percent": {"Sb 5p": 56, "Te 5p": 26, "Ba 5d": 6, "Te 5s": 4, "Sb 5s": 1, "Cu 3d": 1, "the rest": 7}, "states_at_the_fermi_level_per_eV_per_atom_of_its_element": {"Ba 5d": 0.085, "Cu 3d": 0.013, "Sb 5s": 0.01, "Sb 5p": 0.43, "Te 5s": 0.016, "Te 5p": 0.099}}, "structure": {"cell": {"a": 4.675, "b": 14.115, "c": 15.261}, "sites": [["Ba", "4c", 0, 0.1147, 0.25], ["Cu", "4c", 0, 0.8521, 0.25], ["Sb", "8f", 0, 0.3693, 0.0525], ["Te", "4a", 0, 0, 0], ["Te", "4c", 0, 0.4321, 0.25], ["Te", "8f", 0, 0.2665, 0.6142]], "relaxed_in": "r²SCAN+rVV10", "starting_structure": "a calculated one from the Alexandria database"}, "ground_state": {"method": "r²SCAN+rVV10", "program": "our DFT code", "energy_above_hull_meV_per_atom": 105, "magnetic_order": "none"}, "notes_on_the_results": {"notes": ["Part of Sb 5p lies far down, among the s bands, which pull its lower mark down to −9.4 eV, and can pull its centre too, which comes out at −4.14 eV, so neither is given as a value.", "Within 1.5 eV of the Fermi level the density of states, per eV and atom and averaged over about 0.1 eV, is highest (0.70) at the lower end of that range. Within 1.5 eV of the Fermi level it is lowest (0.089) at −0.75 eV."]}, "run_times": {"this_property": ["Our DFT code, r²SCAN+rVV10 single point with density of states, 2 runs (16 atoms, 192 k-points, 1,125-point k-mesh for the density of states): 2.2 to 2.5 min each on 16 vCPUs (Intel Xeon).", "Of these, the runs added for the analysis of the shells (methods run: r²SCAN+rVV10) used 40 vCPU-minutes.", "Of these, the runs added for the analysis of the Fermi level (methods run: r²SCAN+rVV10) used 35 vCPU-minutes.", "A calculation may also rest on runs that weren't added for it."]}}